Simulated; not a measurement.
{"material": "YB₂ on 4H-SiC(0001)", "family": "contacts to silicon carbide", "design": {"semiconductor": "4H-SiC", "face": "(0001)", "contact": "YB2"}, "name": "YB₂ on 4H-SiC(0001)", "semiconductor": "4H-SiC", "semiconductor_face": "(0001)", "contact": "YB2", "contact_structure": "relaxed from COD 1510853", "contact_space_group": "P6/mmm", "spin": "none, so any magnetic order is left out", "terminating_element": null, "segregated_element": null, "method": "Periodic cells of alternating semiconductor and contact, each with two interfaces and its own orientation of the contact, which takes the strain. The learned potential PET-MAD chose each cell's endings and arrangement. Our DFT code then relaxed all but the semiconductor's middle in r²SCAN (PAW, 480 eV). A barrier joins r²SCAN's Fermi level to the bulk's HSE06 band edges through the electrostatic potential in that middle, with spin–orbit coupling in the valence edge. It is the named face's, and the interface energy is the mean of that face's and the opposite one's. The interface energy is against the bulk semiconductor and the strained contact, whose strain energy is the learned potential's, at the chemical potentials given, which are in the middle of any range that is left free, and against the pure element for any added atoms. That with no reservoir has each cell at the potentials that favour it least, of those that the two crystals allow. A relaxation has settled once its forces are under 0.12 eV/Å and the next step promises under 0.03 eV, or once they are under 0.35 eV/Å and two steps have gained under 0.03 eV.", "check_against_measurements": {"summary": "This method failed its comparison with measurements on such contacts. Against 8 published barriers of cleanly laid or reacted contacts on bare 6H-SiC, it was 0.39 eV off (root mean square), and 0.18 eV too high on average. Seven more, on oxygen-covered 3C-SiC, were 0.71 eV too low. Over all 15, the difference between two contacts was 0.51 eV off, which is worse than the 0.41 eV of predicting none, and had the right sign in only 12 of 23 pairs that differ by 0.2 eV or more. Most compounds, and interface energies, are unchecked. The calculated gaps are 0.11 to 0.14 eV under the measured ones in Hara's thesis (Kyoto University). So these values are this method's, and aren't known to be a real contact's.", "properties": {}}, "notes": ["on this polar face the barrier is rough, as the potential's slope in the semiconductor's middle is followed in a straight line to the face", "every interface is clean and at 0 K; the search lets the outer 3 to 4 Å of each crystal mix, which for a reactive metal can take up most or all of the contact, as that may be only 11 Å thick", "the search is short and can miss the lowest arrangement, and the barriers have no image lowering or band bending", "the k-mesh is shifted to leave out the zone's centre, so states at a band's very edge aren't sampled; a negative barrier means that the Fermi level lies in the band, and its size is rough", "VASP supplied the band edges' small steps from the k-mesh to the true extrema, and the spin–orbit shift", "the search could add or remove outer atoms, so the element that meets the contact needn't be the one that usually ends this face"], "electron_barrier_eV": 1.4, "hole_barrier_eV": 1.73, "hse06_band_gap_eV": 3.14, "interface_energy_J_per_m2": 1.65, "interface_energy_with_no_reservoir_J_per_m2": 2.22, "values_are": "means over the cells", "cells_without_a_result": 0, "barrier_standard_error_eV": 0.24, "barrier_standard_error_is": "from these cells' scatter", "chemical_potentials_against_the_elements_eV": {"Si": -0.36, "C": -0.36, "Y": -0.96, "B": -0.48}, "cells": [{"contact_face": "(10-10)", "contact_strains_percent": [5.6, -2.6], "area_angstrom2": 65.5, "formula": "C73B43Si72Y26", "electron_barrier_eV": 1.19, "hole_barrier_eV": 1.95, "interface_energy_J_per_m2": 1.61, "rough_electron_barrier_at_the_opposite_face_eV": 1.84, "k_mesh": [6, 2, 1], "largest_force_eV_per_angstrom": 0.101, "relaxation_settled": true, "thickest_mixed_layer_angstrom": 0.3, "contact_atoms": 69, "contact_atoms_over_3.6_angstrom_from_the_semiconductors": 51, "structure_from_the_learned_potential": {"lattice_angstrom": [[0.0, 5.327, 0.0], [-12.303, 0.0, 0.0], [-1.655, 0.624, 37.231]], "species": ["Y", "Y", "Y", "Y", "Y", "B", "B", "B", "B", "B", "B", "B", "B", "B", "B", "Y", "Y", "Y", "Y", "Y", "Y", "C", "C", "C", "C", "C", "C", "C", "C", "Si", "Si", "Si", "Si", "Si", "Si", "Si", "Si", "C", "C", "C", "C", "C", "C", "C", "C", "Si", "Si", "Si", "Si", "Si", "Si", "Si", "Si", "C", "C", "C", "C", "C", "C", "C", "C", "Si", "Si", "Si", "Si", "Si", "Si", "Si", "Si", "C", "C", "C", "C", "C", "C", "C", "C", "Si", "Si", "Si", "Si", "Si", "Si", "Si", "Si", "C", "C", "C", "C", "C", "C", "C", "C", "Si", "Si", "Si", "Si", "Si", "Si", "Si", "Si", "C", "C", "C", "C", "C", "C", "C", "C", "Si", "Si", "Si", "Si", "Si", "Si", "Si", "Si", "C", "C", "C", "C", "C", "C", "C", "C", "Si", "Si", "Si", "Si", "Si", "Si", "Si", "Si", "C", "C", "C", "C", "C", "C", "C", "C", "Si", "Si", "Si", "Si", "Si", "Si", "Si", "Si", "C", "C", "C", "C", "C", "C", "C", "C", "Si", "Si", "Si", "Si", "Si", "Si", "Si", "Si", "B", "B", "C", "B", "Y", "Y", "Y", "Y", "Y", "B", "B", "B", "B", "B", "B", "B", "B", "B", "B", "Y", "Y", "Y", "Y", "Y", "B", "B", "B", "B", "B", "B", "B", "B", "B", "B", "Y", "Y", "Y", "Y", "Y", "B", "B", "B", "B", "B", "B", "B", "B", "B", "B"], "cartesian_positions_angstrom": [[-2.869, 4.661, -15.624], [-5.304, 2.442, -15.632], [-7.749, 0.216, -15.615], [-0.407, 1.448, -15.565], [-10.215, 3.429, -15.549], [-10.218, 0.781, -14.808], [-0.426, 4.064, -14.804], [-7.716, 2.887, -14.728], [-2.904, 1.986, -14.706], [-5.304, 5.106, -14.661], [-11.497, 5.078, -14.043], [-1.704, 3.052, -13.973], [-8.927, 1.811, -13.954], [-4.087, 0.887, -13.901], [-6.498, 3.997, -13.897], [-4.041, 3.722, -12.546], [-6.436, 1.202, -12.522], [-1.872, 0.932, -12.386], [-8.593, 3.771, -12.349], [-0.031, 3.592, -12.218], [-10.489, 0.995, -12.205], [-0.02, 5.307, -10.454], [-3.098, 5.304, -10.44], [-1.564, 2.623, -10.438], [-10.752, 2.662, -10.434], [-7.661, 2.684, -10.405], [-4.649, 2.688, -10.407], [-9.201, 5.325, -10.399], [-6.152, 0.05, -10.373], [-3.137, 1.77, -9.81], [-1.598, 4.409, -9.792], [-0.03, 1.742, -9.781], [-4.646, 4.47, -9.773], [-10.743, 4.426, -9.77], [-9.167, 1.787, -9.76], [-7.635, 4.474, -9.74], [-6.138, 1.819, -9.732], [-1.539, 4.428, -7.895], [-3.081, 1.766, -7.893], [-12.303, 1.768, -7.892], [-10.771, 4.438, -7.884], [-9.228, 1.778, -7.873], [-4.614, 4.441, -7.863], [-7.689, 4.443, -7.85], [-6.153, 1.785, -7.839], [-1.546, 0.88, -7.264], [-3.08, 3.542, -7.256], [-12.308, 3.545, -7.258], [-10.766, 0.886, -7.252], [-4.613, 0.887, -7.238], [-9.227, 3.554, -7.241], [-7.687, 0.892, -7.229], [-6.147, 3.558, -7.224], [-12.304, 3.548, -5.359], [-1.538, 0.884, -5.361], [-9.229, 3.552, -5.348], [-10.766, 0.886, -5.355], [-6.151, 3.556, -5.335], [-7.691, 0.891, -5.339], [-3.074, 3.548, -5.354], [-4.612, 0.888, -5.343], [-10.768, 4.438, -4.728], [-12.305, 1.773, -4.731], [-7.69, 4.441, -4.722], [-9.23, 1.776, -4.724], [-4.61, 4.44, -4.724], [-6.15, 1.777, -4.722], [-1.539, 4.437, -4.731], [-3.074, 1.774, -4.728], [-10.765, 4.44, -2.836], [-12.303, 1.776, -2.836], [-7.69, 4.44, -2.836], [-9.227, 1.776, -2.836], [-4.614, 4.44, -2.836], [-6.152, 1.776, -2.836], [-1.538, 4.44, -2.836], [-3.076, 1.776, -2.836], [-9.227, 5.327, -2.205], [-10.765, 2.664, -2.205], [-6.152, 5.327, -2.205], [-7.69, 2.664, -2.205], [-3.076, 5.327, -2.205], [-4.614, 2.664, -2.205], [0.0, 0.0, -2.205], [-1.538, 2.664, -2.205], [-9.227, 5.327, -0.312], [-10.765, 2.664, -0.312], [-6.152, 5.327, -0.312], [-7.69, 2.664, -0.312], [-3.076, 5.327, -0.312], [-4.614, 2.664, -0.312], [0.0, 0.0, -0.312], [-1.538, 2.664, -0.312], [-10.765, 4.44, 0.312], [-12.303, 1.776, 0.312], [-7.69, 4.44, 0.312], [-9.227, 1.776, 0.312], [-4.614, 4.44, 0.312], [-6.152, 1.776, 0.312], [-1.538, 4.44, 0.312], [-3.076, 1.776, 0.312], [-10.765, 4.44, 2.199], [-12.303, 1.776, 2.199], [-7.69, 4.44, 2.199], [-9.227, 1.776, 2.199], [-4.614, 4.44, 2.199], [-6.152, 1.776, 2.199], [-1.538, 4.44, 2.199], [-3.076, 1.776, 2.199], [-12.303, 3.552, 2.83], [-1.538, 0.888, 2.83], [-9.227, 3.552, 2.83], [-10.765, 0.888, 2.83], [-6.152, 3.552, 2.83], [-7.69, 0.888, 2.83], [-3.076, 3.552, 2.83], [-4.614, 0.888, 2.83], [-12.31, 3.561, 4.718], [-1.548, 0.886, 4.714], [-9.217, 3.552, 4.73], [-10.76, 0.902, 4.713], [-6.149, 3.544, 4.753], [-7.678, 0.872, 4.733], [-3.081, 3.556, 4.737], [-4.617, 0.893, 4.742], [-10.762, 4.455, 5.31], [-12.318, 1.777, 5.305], [-7.681, 4.427, 5.382], [-9.202, 1.769, 5.334], [-4.616, 4.451, 5.371], [-6.159, 1.765, 5.38], [-1.547, 4.446, 5.35], [-3.074, 1.779, 5.351], [-0.019, 1.776, 7.174], [-10.765, 4.458, 7.181], [-9.194, 1.759, 7.223], [-3.061, 1.791, 7.249], [-1.544, 4.456, 7.259], [-4.615, 4.462, 7.281], [-6.17, 1.756, 7.3], [-7.687, 4.416, 7.314], [-10.764, 2.657, 7.688], [-4.618, 2.665, 7.842], [-12.297, 0.016, 7.825], [-9.238, 5.317, 7.867], [-1.516, 2.682, 7.868], [-3.072, 0.035, 7.911], [-7.694, 2.645, 7.969], [-6.159, 5.311, 7.972], [-10.779, 2.634, 9.482], [-4.613, 2.672, 9.681], [-12.278, 0.021, 9.743], [-9.297, 5.304, 9.796], [-1.464, 2.724, 9.808], [-3.055, 0.093, 9.865], [-6.17, 5.282, 9.939], [-7.73, 2.639, 9.982], [-10.812, 4.275, 10.243], [-9.401, 1.787, 10.356], [-12.169, 1.794, 10.35], [-4.529, 4.372, 10.404], [-3.073, 1.974, 10.415], [-1.491, 4.522, 10.444], [-6.046, 1.769, 10.559], [-7.809, 4.481, 10.598], [-10.697, 2.506, 12.085], [-3.826, 2.915, 12.407], [-8.138, 4.723, 12.414], [-5.328, 1.929, 12.495], [-3.015, 0.344, 12.728], [-8.084, 2.123, 12.877], [-0.924, 2.93, 12.877], [-10.569, 5.213, 12.885], [-5.839, 4.534, 12.936], [-10.658, 2.536, 13.881], [-8.191, 4.714, 13.994], [-3.342, 3.462, 14.079], [-5.684, 1.556, 14.132], [-0.819, 0.349, 14.152], [-11.909, 1.408, 14.869], [-9.418, 3.619, 14.874], [-2.008, 4.548, 14.913], [-6.952, 0.477, 14.972], [-4.51, 2.553, 15.083], [-4.48, 5.198, 15.88], [-2.056, 1.935, 15.851], [-9.436, 0.964, 15.827], [-6.955, 3.098, 15.884], [-11.875, 4.089, 15.828], [-4.5, 2.536, 16.892], [-2.03, 4.607, 16.848], [-9.427, 3.596, 16.798], [-6.972, 0.425, 16.837], [-11.883, 1.444, 16.828], [-5.738, 1.477, 17.796], [-3.265, 3.583, 17.795], [-10.658, 2.518, 17.745], [-8.202, 4.668, 17.751], [-0.806, 0.37, 17.756], [-5.732, 4.146, 18.728], [-3.266, 0.939, 18.743], [-10.659, 5.171, 18.722], [-8.2, 1.995, 18.717], [-0.808, 3.043, 18.739], [-5.745, 1.473, 19.684], [-3.281, 3.601, 19.683], [-10.641, 2.505, 19.671], [-8.194, 4.653, 19.672], [-0.811, 0.378, 19.676], [-6.969, 0.401, 20.583], [-4.516, 2.559, 20.589], [-11.877, 1.426, 20.602], [-9.416, 3.556, 20.588], [-2.055, 4.671, 20.596]]}, "structure_relaxed_in_r2scan": {"lattice_angstrom": [[0.0, 5.327, 0.0], [-12.303, 0.0, 0.0], [-1.677, 0.59, 37.197]], "species": ["Y", "Y", "Y", "Y", "Y", "B", "B", "B", "B", "B", "B", "B", "B", "B", "B", "Y", "Y", "Y", "Y", "Y", "Y", "C", "C", "C", "C", "C", "C", "C", "C", "Si", "Si", "Si", "Si", "Si", "Si", "Si", "Si", "C", "C", "C", "C", "C", "C", "C", "C", "Si", "Si", "Si", "Si", "Si", "Si", "Si", "Si", "C", "C", "C", "C", "C", "C", "C", "C", "Si", "Si", "Si", "Si", "Si", "Si", "Si", "Si", "C", "C", "C", "C", "C", "C", "C", "C", "Si", "Si", "Si", "Si", "Si", "Si", "Si", "Si", "C", "C", "C", "C", "C", "C", "C", "C", "Si", "Si", "Si", "Si", "Si", "Si", "Si", "Si", "C", "C", "C", "C", "C", "C", "C", "C", "Si", "Si", "Si", "Si", "Si", "Si", "Si", "Si", "C", "C", "C", "C", "C", "C", "C", "C", "Si", "Si", "Si", "Si", "Si", "Si", "Si", "Si", "C", "C", "C", "C", "C", "C", "C", "C", "Si", "Si", "Si", "Si", "Si", "Si", "Si", "Si", "C", "C", "C", "C", "C", "C", "C", "C", "Si", "Si", "Si", "Si", "Si", "Si", "Si", "Si", "B", "B", "C", "B", "Y", "Y", "Y", "Y", "Y", "B", "B", "B", "B", "B", "B", "B", "B", "B", "B", "Y", "Y", "Y", "Y", "Y", "B", "B", "B", "B", "B", "B", "B", "B", "B", "B", "Y", "Y", "Y", "Y", "Y", "B", "B", "B", "B", "B", "B", "B", "B", "B", "B"], "cartesian_positions_angstrom": [[-2.848, 4.668, -15.617], [-5.286, 2.47, -15.62], [-7.739, 0.27, -15.598], [-0.384, 1.445, -15.562], [-10.206, 3.485, -15.545], [-10.198, 0.833, -14.825], [-0.406, 4.082, -14.809], [-7.711, 2.956, -14.777], [-2.87, 1.986, -14.72], [-5.288, 5.142, -14.699], [-11.456, 5.114, -14.055], [-1.686, 3.058, -14.004], [-8.917, 1.877, -13.994], [-4.08, 0.907, -13.935], [-6.465, 4.034, -13.944], [-4.064, 3.78, -12.527], [-6.387, 1.252, -12.509], [-1.897, 0.972, -12.359], [-8.505, 3.801, -12.369], [-0.0, 3.639, -12.222], [-10.42, 1.027, -12.21], [-0.026, 5.317, -10.459], [-3.108, 5.285, -10.442], [-1.56, 2.619, -10.436], [-10.768, 2.66, -10.432], [-7.665, 2.661, -10.406], [-4.656, 2.66, -10.418], [-9.213, 5.311, -10.396], [-6.156, 0.023, -10.39], [-3.142, 1.758, -9.805], [-1.598, 4.403, -9.793], [-0.03, 1.746, -9.774], [-4.655, 4.448, -9.768], [-10.749, 4.427, -9.769], [-9.173, 1.782, -9.754], [-7.639, 4.456, -9.74], [-6.144, 1.796, -9.726], [-1.545, 4.42, -7.889], [-3.088, 1.758, -7.889], [-12.309, 1.758, -7.879], [-10.778, 4.429, -7.876], [-9.235, 1.768, -7.865], [-4.622, 4.429, -7.864], [-7.694, 4.432, -7.85], [-6.158, 1.771, -7.839], [-1.553, 0.871, -7.264], [-3.086, 3.535, -7.258], [-12.316, 3.538, -7.257], [-10.773, 0.878, -7.249], [-4.618, 0.876, -7.24], [-9.233, 3.545, -7.243], [-7.692, 0.882, -7.231], [-6.153, 3.545, -7.228], [-12.307, 3.544, -5.355], [-1.541, 0.88, -5.357], [-9.234, 3.547, -5.346], [-10.77, 0.881, -5.35], [-6.154, 3.55, -5.334], [-7.696, 0.885, -5.338], [-3.077, 3.544, -5.353], [-4.614, 0.884, -5.341], [-10.771, 4.434, -4.729], [-12.308, 1.77, -4.732], [-7.694, 4.436, -4.724], [-9.233, 1.772, -4.726], [-4.613, 4.436, -4.727], [-6.153, 1.772, -4.725], [-1.541, 4.433, -4.733], [-3.076, 1.771, -4.73], [-10.765, 4.44, -2.836], [-12.303, 1.776, -2.836], [-7.69, 4.44, -2.836], [-9.227, 1.776, -2.836], [-4.614, 4.44, -2.836], [-6.152, 1.776, -2.836], [-1.538, 4.44, -2.836], [-3.076, 1.776, -2.836], [-9.227, 5.327, -2.205], [-10.765, 2.664, -2.205], [-6.152, 5.327, -2.205], [-7.69, 2.664, -2.205], [-3.076, 5.327, -2.205], [-4.614, 2.664, -2.205], [0.0, 0.0, -2.205], [-1.538, 2.664, -2.205], [-9.227, 5.327, -0.312], [-10.765, 2.664, -0.312], [-6.152, 5.327, -0.312], [-7.69, 2.664, -0.312], [-3.076, 5.327, -0.312], [-4.614, 2.664, -0.312], [0.0, 0.0, -0.312], [-1.538, 2.664, -0.312], [-10.765, 4.44, 0.312], [-12.303, 1.776, 0.312], [-7.69, 4.44, 0.312], [-9.227, 1.776, 0.312], [-4.614, 4.44, 0.312], [-6.152, 1.776, 0.312], [-1.538, 4.44, 0.312], [-3.076, 1.776, 0.312], [-10.765, 4.44, 2.199], [-12.303, 1.776, 2.199], [-7.69, 4.44, 2.199], [-9.227, 1.776, 2.199], [-4.614, 4.44, 2.199], [-6.152, 1.776, 2.199], [-1.538, 4.44, 2.199], [-3.076, 1.776, 2.199], [-12.303, 3.552, 2.83], [-1.538, 0.888, 2.83], [-9.227, 3.552, 2.83], [-10.765, 0.888, 2.83], [-6.152, 3.552, 2.83], [-7.69, 0.888, 2.83], [-3.076, 3.552, 2.83], [-4.614, 0.888, 2.83], [-12.308, 3.561, 4.718], [-1.544, 0.885, 4.713], [-9.218, 3.552, 4.727], [-10.758, 0.901, 4.711], [-6.143, 3.544, 4.749], [-7.677, 0.87, 4.729], [-3.078, 3.557, 4.734], [-4.612, 0.894, 4.741], [-10.762, 4.455, 5.314], [-12.314, 1.776, 5.311], [-7.678, 4.425, 5.377], [-9.201, 1.769, 5.334], [-4.61, 4.452, 5.374], [-6.157, 1.765, 5.381], [-1.544, 4.445, 5.356], [-3.066, 1.78, 5.356], [-0.01, 1.773, 7.175], [-10.761, 4.456, 7.178], [-9.193, 1.758, 7.215], [-3.053, 1.791, 7.249], [-1.538, 4.455, 7.262], [-4.607, 4.46, 7.275], [-6.164, 1.756, 7.297], [-7.684, 4.415, 7.297], [-10.759, 2.656, 7.698], [-4.608, 2.666, 7.849], [-12.29, 0.014, 7.843], [-9.233, 5.314, 7.865], [-1.503, 2.679, 7.881], [-3.064, 0.036, 7.919], [-7.692, 2.647, 7.965], [-6.156, 5.303, 7.964], [-10.767, 2.64, 9.488], [-4.599, 2.684, 9.68], [-12.262, 0.015, 9.748], [-9.275, 5.305, 9.772], [-1.451, 2.709, 9.809], [-3.041, 0.096, 9.858], [-6.161, 5.29, 9.923], [-7.716, 2.642, 9.972], [-10.792, 4.283, 10.274], [-9.394, 1.778, 10.346], [-12.144, 1.789, 10.375], [-4.524, 4.396, 10.412], [-3.056, 1.969, 10.426], [-1.478, 4.508, 10.466], [-6.033, 1.768, 10.542], [-7.8, 4.485, 10.595], [-10.735, 2.498, 12.114], [-3.812, 2.934, 12.392], [-8.13, 4.692, 12.421], [-5.336, 1.915, 12.47], [-2.999, 0.332, 12.734], [-8.106, 2.134, 12.875], [-0.951, 2.946, 12.906], [-10.624, 5.194, 12.926], [-5.824, 4.52, 12.954], [-10.662, 2.542, 13.894], [-8.204, 4.72, 13.997], [-3.383, 3.455, 14.081], [-5.695, 1.561, 14.122], [-0.832, 0.355, 14.152], [-11.927, 1.417, 14.919], [-9.434, 3.615, 14.873], [-2.034, 4.564, 14.948], [-6.972, 0.466, 14.966], [-4.544, 2.551, 15.096], [-4.507, 5.188, 15.888], [-2.063, 1.942, 15.855], [-9.445, 0.96, 15.829], [-6.986, 3.107, 15.905], [-11.882, 4.083, 15.822], [-4.515, 2.541, 16.891], [-2.052, 4.616, 16.843], [-9.444, 3.597, 16.803], [-6.985, 0.434, 16.846], [-11.884, 1.449, 16.821], [-5.754, 1.47, 17.786], [-3.275, 3.579, 17.784], [-10.666, 2.523, 17.742], [-8.202, 4.674, 17.749], [-0.819, 0.374, 17.748], [-5.74, 4.147, 18.734], [-3.272, 0.936, 18.719], [-10.671, 5.172, 18.714], [-8.211, 1.995, 18.712], [-0.818, 3.046, 18.74], [-5.746, 1.475, 19.669], [-3.285, 3.605, 19.668], [-10.65, 2.51, 19.644], [-8.207, 4.653, 19.646], [-0.822, 0.388, 19.644], [-6.969, 0.404, 20.556], [-4.52, 2.546, 20.546], [-11.886, 1.44, 20.562], [-9.42, 3.573, 20.552], [-2.059, 4.659, 20.562]]}}, {"contact_face": "(0001)", "contact_strains_percent": [5.7, 5.7], "area_angstrom2": 73.7, "formula": "C81B42Si81Y28", "electron_barrier_eV": 1.88, "hole_barrier_eV": 1.26, "interface_energy_J_per_m2": 1.47, "rough_electron_barrier_at_the_opposite_face_eV": 2.12, "k_mesh": [4, 4, 1], "largest_force_eV_per_angstrom": 0.071, "relaxation_settled": true, "thickest_mixed_layer_angstrom": 0.0, "contact_atoms": 70, "contact_atoms_over_3.6_angstrom_from_the_semiconductors": 56, "structure_from_the_learned_potential": {"lattice_angstrom": [[9.227, 0.0, 0.0], [-4.614, 7.991, 0.0], [2.372, -1.965, 36.843]], "species": ["B", "B", "B", "B", "B", "B", "B", "B", "B", "B", "B", "B", "B", "B", "Y", "Y", "Y", "Y", "Y", "Y", "Y", "C", "C", "C", "C", "C", "C", "C", "C", "C", "Si", "Si", "Si", "Si", "Si", "Si", "Si", "Si", "Si", "C", "C", "C", "C", "C", "C", "C", "C", "C", "Si", "Si", "Si", "Si", "Si", "Si", "Si", "Si", "Si", "C", "C", "C", "C", "C", "C", "C", "C", "C", "Si", "Si", "Si", "Si", "Si", "Si", "Si", "Si", "Si", "C", "C", "C", "C", "C", "C", "C", "C", "C", "Si", "Si", "Si", "Si", "Si", "Si", "Si", "Si", "Si", "C", "C", "C", "C", "C", "C", "C", "C", "C", "Si", "Si", "Si", "Si", "Si", "Si", "Si", "Si", "Si", "C", "C", "C", "C", "C", "C", "C", "C", "C", "Si", "Si", "Si", "Si", "Si", "Si", "Si", "Si", "Si", "C", "C", "C", "C", "C", "C", "C", "C", "C", "Si", "Si", "Si", "Si", "Si", "Si", "Si", "Si", "Si", "C", "C", "C", "C", "C", "C", "C", "C", "C", "Si", "Si", "Si", "Si", "Si", "Si", "Si", "Si", "Si", "C", "C", "C", "C", "C", "C", "C", "C", "C", "Si", "Si", "Si", "Si", "Si", "Si", "Si", "Si", "Si", "Y", "Y", "Y", "Y", "Y", "Y", "Y", "B", "B", "B", "B", "B", "B", "B", "B", "B", "B", "B", "B", "B", "B", "Y", "Y", "Y", "Y", "Y", "Y", "Y", "B", "B", "B", "B", "B", "B", "B", "B", "B", "B", "B", "B", "B", "B", "Y", "Y", "Y", "Y", "Y", "Y", "Y"], "cartesian_positions_angstrom": [[7.269, 2.471, -14.339], [2.679, 5.156, -14.334], [5.244, 2.883, -14.333], [0.638, 0.216, -14.331], [7.918, 0.579, -14.318], [-3.288, 6.238, -14.32], [2.031, 7.093, -14.321], [1.986, 1.746, -14.312], [1.329, 3.648, -14.311], [4.633, 4.752, -14.306], [-0.618, 4.035, -14.305], [-1.29, 5.884, -14.302], [3.929, 1.371, -14.301], [0.003, 7.449, -14.295], [-2.04, 7.776, -12.57], [5.886, 1.033, -12.516], [0.785, 5.624, -12.508], [0.002, 2.113, -12.497], [6.63, 4.282, -12.478], [4.035, 6.639, -12.448], [3.232, 3.297, -12.391], [3.038, 5.312, -10.495], [4.654, 2.652, -10.468], [-1.546, 2.667, -10.458], [1.546, 2.642, -10.458], [0.004, 0.021, -10.439], [-3.086, 5.382, -10.405], [1.529, 7.956, -10.38], [-0.036, 5.312, -10.333], [-1.516, 7.989, -10.305], [4.618, 4.453, -9.837], [1.518, 4.412, -9.795], [3.092, 1.755, -9.792], [3.05, 7.103, -9.78], [6.168, 1.78, -9.764], [-0.01, 7.093, -9.76], [-1.541, 4.445, -9.761], [-3.076, 7.123, -9.761], [0.001, 1.767, -9.746], [4.606, 4.437, -7.912], [1.54, 4.432, -7.885], [3.083, 7.092, -7.88], [3.082, 1.788, -7.88], [6.153, 1.77, -7.87], [-0.002, 1.78, -7.863], [-1.555, 4.433, -7.862], [-3.082, 7.109, -7.859], [0.003, 7.096, -7.852], [3.078, 3.554, -7.257], [4.618, 6.207, -7.253], [6.139, 3.55, -7.252], [1.538, 6.208, -7.249], [4.612, 0.882, -7.247], [1.547, 0.892, -7.245], [-0.003, 3.558, -7.245], [7.689, 0.879, -7.246], [-1.541, 6.216, -7.241], [1.542, 6.212, -5.349], [4.614, 0.888, -5.347], [3.078, 3.554, -5.353], [4.614, 6.211, -5.351], [7.69, 0.885, -5.35], [6.146, 3.55, -5.352], [-1.539, 6.214, -5.343], [1.54, 0.891, -5.348], [-0.0, 3.553, -5.348], [3.077, 7.099, -4.728], [6.15, 1.774, -4.729], [4.612, 4.438, -4.727], [-3.076, 7.103, -4.729], [0.001, 1.776, -4.728], [-1.541, 4.439, -4.729], [0.001, 7.102, -4.73], [3.078, 1.778, -4.728], [1.54, 4.439, -4.728], [3.076, 7.103, -2.836], [6.152, 1.776, -2.836], [4.614, 4.44, -2.836], [-3.076, 7.103, -2.836], [0.0, 1.776, -2.836], [-1.538, 4.44, -2.836], [0.0, 7.103, -2.836], [3.076, 1.776, -2.836], [1.538, 4.44, -2.836], [0.0, 0.0, -2.205], [7.69, 2.664, -2.205], [6.152, 5.327, -2.205], [-1.538, 7.991, -2.205], [1.538, 2.664, -2.205], [0.0, 5.327, -2.205], [1.538, 7.991, -2.205], [4.614, 2.664, -2.205], [3.076, 5.327, -2.205], [0.0, 0.0, -0.312], [7.69, 2.664, -0.312], [6.152, 5.327, -0.312], [-1.538, 7.991, -0.312], [1.538, 2.664, -0.312], [0.0, 5.327, -0.312], [1.538, 7.991, -0.312], [4.614, 2.664, -0.312], [3.076, 5.327, -0.312], [3.076, 7.103, 0.312], [6.152, 1.776, 0.312], [4.614, 4.44, 0.312], [-3.076, 7.103, 0.312], [0.0, 1.776, 0.312], [-1.538, 4.44, 0.312], [0.0, 7.103, 0.312], [3.076, 1.776, 0.312], [1.538, 4.44, 0.312], [3.076, 7.103, 2.199], [6.152, 1.776, 2.199], [4.614, 4.44, 2.199], [-3.076, 7.103, 2.199], [0.0, 1.776, 2.199], [-1.538, 4.44, 2.199], [0.0, 7.103, 2.199], [3.076, 1.776, 2.199], [1.538, 4.44, 2.199], [1.538, 6.215, 2.83], [4.614, 0.888, 2.83], [3.076, 3.552, 2.83], [4.614, 6.215, 2.83], [7.69, 0.888, 2.83], [6.152, 3.552, 2.83], [-1.538, 6.215, 2.83], [1.538, 0.888, 2.83], [0.0, 3.552, 2.83], [1.531, 6.216, 4.726], [4.616, 0.889, 4.727], [3.076, 3.553, 4.732], [4.613, 6.217, 4.726], [7.69, 0.89, 4.721], [6.156, 3.56, 4.727], [-1.538, 6.216, 4.728], [1.542, 0.883, 4.727], [-0.001, 3.552, 4.727], [3.07, 7.104, 5.34], [6.155, 1.783, 5.342], [4.617, 4.444, 5.352], [-3.074, 7.098, 5.356], [0.004, 1.772, 5.343], [-1.533, 4.445, 5.359], [-0.006, 7.106, 5.356], [3.078, 1.773, 5.352], [1.534, 4.441, 5.352], [3.058, 7.101, 7.223], [0.012, 1.763, 7.226], [6.161, 1.795, 7.225], [3.082, 1.771, 7.242], [1.53, 4.44, 7.242], [4.618, 4.448, 7.242], [-0.015, 7.113, 7.256], [-3.075, 7.086, 7.255], [-1.523, 4.45, 7.26], [6.14, 0.024, 7.844], [4.601, 7.971, 7.845], [-1.511, 2.665, 7.854], [3.068, 5.325, 7.862], [4.617, 2.674, 7.862], [1.546, 2.66, 7.863], [-1.558, 7.996, 7.901], [6.158, 5.31, 7.905], [0.012, 5.345, 7.904], [6.112, 0.068, 9.728], [4.573, 7.925, 9.729], [4.621, 2.689, 9.751], [-1.459, 2.664, 9.745], [3.048, 5.322, 9.753], [1.556, 2.649, 9.754], [3.012, 0.007, 9.836], [0.029, 5.378, 9.841], [6.171, 5.272, 9.844], [2.976, 7.11, 10.356], [0.05, 1.684, 10.365], [6.204, 1.856, 10.366], [3.107, 1.803, 10.442], [-0.018, 7.198, 10.446], [1.543, 4.405, 10.448], [-3.152, 7.045, 10.45], [4.57, 4.448, 10.451], [-1.456, 4.411, 10.457], [6.282, 4.747, 13.027], [0.41, 5.783, 13.03], [2.433, 0.18, 13.033], [-0.349, 2.52, 13.142], [3.043, 3.568, 13.133], [5.626, 1.18, 13.157], [3.814, 7.017, 13.16], [7.652, 0.904, 14.911], [0.436, 0.566, 14.912], [-1.572, 6.234, 14.911], [1.063, 3.959, 14.915], [6.946, 2.82, 14.914], [1.738, 7.329, 14.915], [1.707, 2.042, 14.916], [2.38, 5.483, 14.916], [4.373, 5.084, 14.916], [-3.505, 6.623, 14.917], [5.03, 3.187, 14.916], [3.687, 1.663, 14.918], [-0.268, 7.707, 14.918], [-0.946, 4.362, 14.92], [6.332, 4.715, 16.827], [0.403, 5.846, 16.828], [2.386, 0.148, 16.827], [-0.262, 2.434, 16.827], [3.708, 6.996, 16.828], [5.672, 1.278, 16.827], [3.04, 3.571, 16.831], [4.362, 5.096, 18.718], [-1.571, 6.235, 18.718], [0.407, 0.527, 18.714], [6.995, 2.806, 18.716], [1.723, 7.372, 18.718], [3.7, 1.672, 18.717], [1.067, 3.949, 18.72], [5.02, 3.189, 18.714], [-0.913, 4.329, 18.719], [-3.548, 6.617, 18.719], [7.653, 0.906, 18.714], [2.382, 5.475, 18.72], [-0.255, 7.751, 18.718], [1.724, 2.052, 18.717], [6.342, 4.708, 20.61], [0.398, 5.848, 20.616], [2.383, 0.149, 20.612], [-0.251, 2.42, 20.611], [3.694, 6.999, 20.612], [5.672, 1.288, 20.61], [3.051, 3.577, 20.613]]}, "structure_relaxed_in_r2scan": {"lattice_angstrom": [[9.227, 0.0, 0.0], [-4.614, 7.991, 0.0], [2.33, -1.95, 36.775]], "species": ["B", "B", "B", "B", "B", "B", "B", "B", "B", "B", "B", "B", "B", "B", "Y", "Y", "Y", "Y", "Y", "Y", "Y", "C", "C", "C", "C", "C", "C", "C", "C", "C", "Si", "Si", "Si", "Si", "Si", "Si", "Si", "Si", "Si", "C", "C", "C", "C", "C", "C", "C", "C", "C", "Si", "Si", "Si", "Si", "Si", "Si", "Si", "Si", "Si", "C", "C", "C", "C", "C", "C", "C", "C", "C", "Si", "Si", "Si", "Si", "Si", "Si", "Si", "Si", "Si", "C", "C", "C", "C", "C", "C", "C", "C", "C", "Si", "Si", "Si", "Si", "Si", "Si", "Si", "Si", "Si", "C", "C", "C", "C", "C", "C", "C", "C", "C", "Si", "Si", "Si", "Si", "Si", "Si", "Si", "Si", "Si", "C", "C", "C", "C", "C", "C", "C", "C", "C", "Si", "Si", "Si", "Si", "Si", "Si", "Si", "Si", "Si", "C", "C", "C", "C", "C", "C", "C", "C", "C", "Si", "Si", "Si", "Si", "Si", "Si", "Si", "Si", "Si", "C", "C", "C", "C", "C", "C", "C", "C", "C", "Si", "Si", "Si", "Si", "Si", "Si", "Si", "Si", "Si", "C", "C", "C", "C", "C", "C", "C", "C", "C", "Si", "Si", "Si", "Si", "Si", "Si", "Si", "Si", "Si", "Y", "Y", "Y", "Y", "Y", "Y", "Y", "B", "B", "B", "B", "B", "B", "B", "B", "B", "B", "B", "B", "B", "B", "Y", "Y", "Y", "Y", "Y", "Y", "Y", "B", "B", "B", "B", "B", "B", "B", "B", "B", "B", "B", "B", "B", "B", "Y", "Y", "Y", "Y", "Y", "Y", "Y"], "cartesian_positions_angstrom": [[7.317, 2.427, -14.316], [2.73, 5.163, -14.322], [5.234, 2.879, -14.322], [0.688, 0.206, -14.296], [7.951, 0.545, -14.292], [-3.234, 6.193, -14.311], [2.129, 7.076, -14.312], [2.039, 1.759, -14.295], [1.363, 3.644, -14.29], [4.679, 4.721, -14.267], [-0.564, 4.034, -14.271], [-1.255, 5.83, -14.298], [3.953, 1.42, -14.284], [0.049, 7.431, -14.243], [-1.963, 7.75, -12.577], [5.904, 1.031, -12.498], [0.843, 5.646, -12.476], [0.04, 2.065, -12.46], [6.687, 4.251, -12.442], [4.124, 6.604, -12.392], [3.233, 3.312, -12.319], [3.027, 5.309, -10.512], [4.663, 2.651, -10.474], [-1.555, 2.667, -10.472], [1.539, 2.655, -10.451], [0.0, 0.039, -10.444], [-3.111, 5.398, -10.42], [1.522, 7.946, -10.384], [-0.056, 5.318, -10.343], [-1.528, 8.0, -10.306], [4.614, 4.453, -9.83], [1.502, 4.42, -9.785], [3.083, 1.753, -9.782], [3.042, 7.112, -9.78], [6.167, 1.774, -9.757], [-0.024, 7.098, -9.754], [-1.551, 4.454, -9.755], [-3.08, 7.139, -9.755], [-0.006, 1.776, -9.736], [4.598, 4.441, -7.907], [1.531, 4.441, -7.881], [3.081, 7.094, -7.883], [3.078, 1.796, -7.875], [6.148, 1.769, -7.871], [-0.007, 1.787, -7.863], [-1.568, 4.438, -7.865], [-3.088, 7.114, -7.858], [-0.003, 7.099, -7.848], [3.07, 3.559, -7.252], [4.613, 6.213, -7.251], [6.131, 3.551, -7.251], [1.531, 6.215, -7.247], [4.606, 0.884, -7.244], [1.542, 0.896, -7.245], [-0.012, 3.564, -7.245], [7.686, 0.881, -7.245], [-1.548, 6.222, -7.241], [1.539, 6.215, -5.348], [4.61, 0.89, -5.346], [3.073, 3.556, -5.352], [4.611, 6.212, -5.351], [7.688, 0.885, -5.35], [6.142, 3.55, -5.352], [-1.543, 6.215, -5.345], [1.537, 0.894, -5.348], [-0.004, 3.556, -5.349], [3.075, 7.1, -4.726], [6.147, 1.775, -4.727], [4.609, 4.44, -4.725], [-3.079, 7.104, -4.728], [-0.002, 1.778, -4.728], [-1.545, 4.441, -4.727], [-0.002, 7.103, -4.728], [3.075, 1.78, -4.726], [1.537, 4.442, -4.726], [3.076, 7.103, -2.836], [6.152, 1.776, -2.836], [4.614, 4.44, -2.836], [-3.076, 7.103, -2.836], [0.0, 1.776, -2.836], [-1.538, 4.44, -2.836], [0.0, 7.103, -2.836], [3.076, 1.776, -2.836], [1.538, 4.44, -2.836], [0.0, 0.0, -2.205], [7.69, 2.664, -2.205], [6.152, 5.327, -2.205], [-1.538, 7.991, -2.205], [1.538, 2.664, -2.205], [0.0, 5.327, -2.205], [1.538, 7.991, -2.205], [4.614, 2.664, -2.205], [3.076, 5.327, -2.205], [0.0, 0.0, -0.312], [7.69, 2.664, -0.312], [6.152, 5.327, -0.312], [-1.538, 7.991, -0.312], [1.538, 2.664, -0.312], [0.0, 5.327, -0.312], [1.538, 7.991, -0.312], [4.614, 2.664, -0.312], [3.076, 5.327, -0.312], [3.076, 7.103, 0.312], [6.152, 1.776, 0.312], [4.614, 4.44, 0.312], [-3.076, 7.103, 0.312], [0.0, 1.776, 0.312], [-1.538, 4.44, 0.312], [0.0, 7.103, 0.312], [3.076, 1.776, 0.312], [1.538, 4.44, 0.312], [3.076, 7.103, 2.199], [6.152, 1.776, 2.199], [4.614, 4.44, 2.199], [-3.076, 7.103, 2.199], [0.0, 1.776, 2.199], [-1.538, 4.44, 2.199], [0.0, 7.103, 2.199], [3.076, 1.776, 2.199], [1.538, 4.44, 2.199], [1.538, 6.215, 2.83], [4.614, 0.888, 2.83], [3.076, 3.552, 2.83], [4.614, 6.215, 2.83], [7.69, 0.888, 2.83], [6.152, 3.552, 2.83], [-1.538, 6.215, 2.83], [1.538, 0.888, 2.83], [0.0, 3.552, 2.83], [1.528, 6.214, 4.726], [4.617, 0.89, 4.726], [3.076, 3.551, 4.731], [4.61, 6.215, 4.726], [7.69, 0.886, 4.721], [6.156, 3.559, 4.726], [-1.539, 6.214, 4.727], [1.543, 0.879, 4.726], [0.0, 3.546, 4.727], [3.065, 7.101, 5.344], [6.158, 1.784, 5.344], [4.616, 4.442, 5.352], [-3.077, 7.093, 5.358], [0.005, 1.766, 5.345], [-1.531, 4.443, 5.358], [-0.009, 7.107, 5.357], [3.078, 1.771, 5.351], [1.532, 4.439, 5.351], [3.047, 7.098, 7.228], [0.014, 1.751, 7.23], [6.166, 1.797, 7.228], [3.079, 1.768, 7.24], [1.528, 4.438, 7.24], [4.617, 4.442, 7.242], [-0.021, 7.117, 7.257], [-3.082, 7.078, 7.26], [-1.518, 4.446, 7.26], [6.13, 0.03, 7.853], [4.592, 7.955, 7.857], [-1.499, 2.663, 7.859], [3.066, 5.318, 7.862], [4.615, 2.667, 7.861], [1.545, 2.658, 7.862], [-1.571, 7.994, 7.9], [6.16, 5.297, 7.903], [0.015, 5.352, 7.9], [6.097, 0.081, 9.733], [4.56, 7.899, 9.741], [4.628, 2.679, 9.744], [-1.432, 2.667, 9.748], [3.048, 5.314, 9.748], [1.555, 2.644, 9.748], [2.994, 0.006, 9.833], [0.036, 5.393, 9.834], [6.179, 5.257, 9.839], [2.938, 7.1, 10.384], [0.068, 1.655, 10.387], [6.228, 1.876, 10.386], [3.104, 1.805, 10.447], [-0.038, 7.216, 10.448], [1.539, 4.405, 10.444], [-3.16, 7.021, 10.453], [4.573, 4.436, 10.447], [-1.434, 4.416, 10.454], [6.268, 4.786, 12.95], [0.404, 5.756, 12.955], [2.476, 0.184, 12.953], [-0.379, 2.526, 13.073], [3.049, 3.566, 13.044], [5.647, 1.157, 13.097], [3.844, 7.046, 13.095], [7.654, 0.901, 14.854], [0.478, 0.565, 14.897], [-1.559, 6.243, 14.852], [1.07, 3.931, 14.888], [6.936, 2.859, 14.881], [1.738, 7.301, 14.887], [1.693, 2.046, 14.858], [2.389, 5.492, 14.866], [4.355, 5.083, 14.889], [-3.484, 6.667, 14.896], [5.031, 3.194, 14.879], [3.711, 1.682, 14.889], [-0.252, 7.688, 14.903], [-0.973, 4.36, 14.902], [6.334, 4.722, 16.787], [0.408, 5.84, 16.788], [2.4, 0.152, 16.791], [-0.265, 2.439, 16.788], [3.716, 6.997, 16.787], [5.672, 1.279, 16.786], [3.046, 3.578, 16.79], [4.374, 5.098, 18.686], [-1.569, 6.237, 18.693], [0.42, 0.52, 18.683], [6.995, 2.801, 18.679], [1.732, 7.368, 18.678], [3.706, 1.672, 18.677], [1.072, 3.941, 18.687], [5.022, 3.194, 18.676], [-0.914, 4.33, 18.683], [-3.543, 6.626, 18.68], [7.644, 0.905, 18.68], [2.381, 5.487, 18.686], [-0.257, 7.755, 18.687], [1.726, 2.062, 18.69], [6.353, 4.706, 20.559], [0.395, 5.851, 20.569], [2.39, 0.153, 20.568], [-0.249, 2.408, 20.56], [3.699, 7.001, 20.564], [5.668, 1.3, 20.563], [3.058, 3.581, 20.565]]}}, {"contact_face": "(10-10)", "contact_strains_percent": [6.4, -3.4], "area_angstrom2": 65.5, "formula": "C73B44Si72Y25", "electron_barrier_eV": 1.15, "hole_barrier_eV": 1.99, "interface_energy_J_per_m2": 1.87, "rough_electron_barrier_at_the_opposite_face_eV": 2.37, "k_mesh": [4, 4, 1], "largest_force_eV_per_angstrom": 0.044, "relaxation_settled": true, "thickest_mixed_layer_angstrom": 0.3, "contact_atoms": 69, "contact_atoms_over_3.6_angstrom_from_the_semiconductors": 51, "structure_from_the_learned_potential": {"lattice_angstrom": [[-1.538, 7.991, 0.0], [-7.689, -2.664, 0.0], [0.933, 4.131, 37.102]], "species": ["Y", "Y", "Y", "Y", "Y", "B", "B", "B", "B", "B", "B", "B", "B", "B", "B", "Y", "Y", "Y", "Y", "Y", "C", "C", "C", "C", "C", "C", "C", "C", "Si", "Si", "Si", "Si", "Si", "Si", "Si", "Si", "C", "C", "C", "C", "C", "C", "C", "C", "Si", "Si", "Si", "Si", "Si", "Si", "Si", "Si", "C", "C", "C", "C", "C", "C", "C", "C", "Si", "Si", "Si", "Si", "Si", "Si", "Si", "Si", "C", "C", "C", "C", "C", "C", "C", "C", "Si", "Si", "Si", "Si", "Si", "Si", "Si", "Si", "C", "C", "C", "C", "C", "C", "C", "C", "Si", "Si", "Si", "Si", "Si", "Si", "Si", "Si", "C", "C", "C", "C", "C", "C", "C", "C", "Si", "Si", "Si", "Si", "Si", "Si", "Si", "Si", "C", "C", "C", "C", "C", "C", "C", "C", "Si", "Si", "Si", "Si", "Si", "Si", "Si", "Si", "C", "C", "C", "C", "C", "C", "C", "C", "Si", "Si", "Si", "Si", "Si", "Si", "Si", "Si", "C", "C", "C", "C", "C", "C", "C", "C", "Si", "Si", "Si", "Si", "Si", "Si", "Si", "Si", "B", "B", "B", "C", "B", "Y", "Y", "Y", "Y", "Y", "B", "B", "B", "B", "B", "B", "B", "B", "B", "B", "Y", "Y", "Y", "Y", "Y", "B", "B", "B", "B", "B", "B", "B", "B", "B", "B", "Y", "Y", "Y", "Y", "Y", "B", "B", "B", "B", "B", "B", "B", "B", "B", "B"], "cartesian_positions_angstrom": [[-4.192, 2.571, -15.518], [-6.345, 5.23, -15.514], [-2.049, -0.101, -15.511], [-6.958, -0.107, -15.507], [-1.428, 5.215, -15.508], [-8.823, 5.21, -14.568], [-1.736, 2.557, -14.551], [-6.669, 2.548, -14.546], [-3.889, 5.229, -14.51], [-4.513, -0.107, -14.496], [-7.723, 3.914, -13.82], [-5.567, 1.264, -13.821], [-4.966, 6.566, -13.808], [-0.653, 1.233, -13.801], [-2.809, 3.894, -13.794], [-5.348, 3.865, -12.43], [-3.141, 1.306, -12.425], [-2.45, 6.536, -12.402], [-5.964, -1.596, -12.35], [-8.004, 1.079, -12.338], [-6.182, -0.028, -10.458], [-6.155, 5.306, -10.449], [-9.219, 5.293, -10.441], [-7.698, 2.622, -10.429], [-1.57, 2.668, -10.418], [-4.579, 2.672, -10.406], [-3.096, 5.372, -10.348], [-3.056, 0.044, -10.339], [-6.13, 1.751, -9.86], [-7.695, 4.394, -9.844], [-7.73, -0.922, -9.838], [-4.586, -0.885, -9.829], [-1.581, 4.446, -9.786], [-4.593, 4.469, -9.756], [-3.087, 7.144, -9.725], [-3.068, 1.822, -9.702], [-6.15, 1.766, -7.909], [-7.689, 4.427, -7.901], [-7.696, -0.898, -7.897], [-4.62, -0.892, -7.897], [-1.541, 4.437, -7.867], [-4.621, 4.442, -7.854], [-3.072, 7.112, -7.83], [-3.077, 1.787, -7.82], [-6.156, -1.787, -7.283], [-7.685, 0.879, -7.279], [-6.16, 3.538, -7.27], [-4.625, 0.882, -7.259], [-1.528, 6.212, -7.252], [-4.623, 6.221, -7.246], [-1.531, 0.896, -7.231], [-3.077, 3.565, -7.229], [-1.535, 0.891, -5.334], [-3.076, 3.557, -5.333], [-6.151, -1.779, -5.362], [-7.687, 0.885, -5.36], [-1.534, 6.214, -5.346], [-4.617, 6.218, -5.343], [-4.617, 0.885, -5.351], [-6.153, 3.547, -5.356], [-7.684, -0.888, -4.733], [-1.532, 4.439, -4.731], [-4.618, -0.889, -4.733], [-6.154, 1.773, -4.735], [-7.688, 4.439, -4.735], [-3.074, 7.102, -4.73], [-3.078, 1.776, -4.729], [-4.619, 4.44, -4.73], [-7.69, -0.888, -2.836], [-1.538, 4.44, -2.836], [-4.614, -0.888, -2.836], [-6.152, 1.776, -2.836], [-7.69, 4.44, -2.836], [-3.076, 7.103, -2.836], [-3.076, 1.776, -2.836], [-4.614, 4.44, -2.836], [-6.152, 0.0, -2.205], [-7.69, 2.664, -2.205], [-3.076, 0.0, -2.205], [-4.614, 2.664, -2.205], [-6.152, 5.327, -2.205], [0.0, 0.0, -2.205], [-1.538, 2.664, -2.205], [-3.076, 5.327, -2.205], [-6.152, 0.0, -0.312], [-7.69, 2.664, -0.312], [-3.076, 0.0, -0.312], [-4.614, 2.664, -0.312], [-6.152, 5.327, -0.312], [0.0, 0.0, -0.312], [-1.538, 2.664, -0.312], [-3.076, 5.327, -0.312], [-7.69, -0.888, 0.312], [-1.538, 4.44, 0.312], [-4.614, -0.888, 0.312], [-6.152, 1.776, 0.312], [-7.69, 4.44, 0.312], [-3.076, 7.103, 0.312], [-3.076, 1.776, 0.312], [-4.614, 4.44, 0.312], [-7.69, -0.888, 2.199], [-1.538, 4.44, 2.199], [-4.614, -0.888, 2.199], [-6.152, 1.776, 2.199], [-7.69, 4.44, 2.199], [-3.076, 7.103, 2.199], [-3.076, 1.776, 2.199], [-4.614, 4.44, 2.199], [-1.538, 0.888, 2.83], [-3.076, 3.552, 2.83], [-6.152, -1.776, 2.83], [-7.69, 0.888, 2.83], [-1.538, 6.215, 2.83], [-4.614, 6.215, 2.83], [-4.614, 0.888, 2.83], [-6.152, 3.552, 2.83], [-1.547, 0.889, 4.735], [-3.088, 3.547, 4.736], [-6.146, -1.766, 4.716], [-7.686, 0.897, 4.723], [-1.541, 6.223, 4.726], [-4.616, 6.208, 4.742], [-4.606, 0.879, 4.727], [-6.139, 3.554, 4.724], [-7.69, -0.883, 5.325], [-1.552, 4.44, 5.328], [-4.61, -0.891, 5.367], [-6.13, 1.776, 5.336], [-7.676, 4.451, 5.317], [-3.085, 7.102, 5.358], [-3.089, 1.774, 5.373], [-4.614, 4.438, 5.386], [-7.661, 4.451, 7.185], [-7.689, -0.891, 7.198], [-1.557, 4.434, 7.204], [-6.114, 1.78, 7.219], [-3.088, 7.1, 7.262], [-4.614, -0.884, 7.279], [-3.102, 1.777, 7.293], [-4.613, 4.448, 7.328], [-7.679, 2.656, 7.727], [-9.204, 5.315, 7.789], [-1.533, 2.654, 7.833], [-6.174, 0.011, 7.85], [-3.057, 5.334, 7.92], [-3.084, 0.004, 7.931], [-6.165, 5.344, 7.928], [-4.624, 2.681, 7.977], [-7.67, 2.62, 9.53], [-9.156, 5.268, 9.64], [-1.51, 2.625, 9.711], [-6.233, 0.031, 9.73], [-3.09, 0.026, 9.882], [-6.198, 5.376, 9.886], [-3.018, 5.353, 9.9], [-4.638, 2.736, 9.999], [-1.403, 4.395, 10.303], [-7.689, 4.262, 10.316], [-7.71, -1.021, 10.349], [-2.986, 7.224, 10.408], [-6.261, 1.794, 10.446], [-4.737, -0.763, 10.487], [-3.023, 1.841, 10.514], [-4.624, 4.626, 10.604], [-7.383, 2.919, 12.134], [-0.839, 0.766, 12.267], [-5.262, -0.012, 12.337], [-4.674, 5.099, 12.409], [-2.303, 2.007, 12.443], [-4.841, 2.63, 12.848], [-2.252, 5.441, 12.84], [-2.964, -0.363, 12.856], [-7.126, 5.443, 12.887], [-7.667, 0.375, 12.923], [-7.456, 2.858, 13.888], [-0.445, 0.2, 13.966], [-4.615, 5.159, 13.972], [-5.281, 0.015, 13.994], [-2.432, 2.604, 14.031], [-8.508, 4.114, 14.841], [-3.569, 3.956, 14.928], [-6.312, 1.369, 14.944], [-4.208, -1.354, 14.982], [-1.394, 1.396, 15.002], [-6.048, 4.004, 15.841], [-6.663, -1.29, 15.847], [-3.262, 6.695, 15.827], [-1.115, 4.059, 15.829], [-3.861, 1.335, 15.837], [-3.563, 4.002, 16.794], [-4.185, -1.339, 16.8], [-8.51, 4.057, 16.771], [-6.336, 1.382, 16.784], [-1.416, 1.372, 16.831], [-4.649, 5.347, 17.759], [-5.262, 0.03, 17.767], [-0.344, 0.037, 17.768], [-7.416, 2.702, 17.751], [-2.495, 2.695, 17.776], [-7.11, 5.356, 18.708], [-7.726, 0.038, 18.707], [-2.802, 0.027, 18.708], [-2.189, 5.36, 18.701], [-4.954, 2.691, 18.709], [-4.644, 5.351, 19.652], [-5.263, 0.028, 19.65], [-0.339, 0.029, 19.653], [-7.42, 2.7, 19.645], [-2.494, 2.699, 19.657], [-4.189, -1.304, 20.587], [-6.343, 1.362, 20.589], [-1.416, 1.369, 20.586], [-8.488, 4.028, 20.587], [-3.573, 4.029, 20.58]]}, "structure_relaxed_in_r2scan": {"lattice_angstrom": [[-1.538, 7.991, 0.0], [-7.689, -2.664, 0.0], [0.929, 4.13, 37.019]], "species": ["Y", "Y", "Y", "Y", "Y", "B", "B", "B", "B", "B", "B", "B", "B", "B", "B", "Y", "Y", "Y", "Y", "Y", "C", "C", "C", "C", "C", "C", "C", "C", "Si", "Si", "Si", "Si", "Si", "Si", "Si", "Si", "C", "C", "C", "C", "C", "C", "C", "C", "Si", "Si", "Si", "Si", "Si", "Si", "Si", "Si", "C", "C", "C", "C", "C", "C", "C", "C", "Si", "Si", "Si", "Si", "Si", "Si", "Si", "Si", "C", "C", "C", "C", "C", "C", "C", "C", "Si", "Si", "Si", "Si", "Si", "Si", "Si", "Si", "C", "C", "C", "C", "C", "C", "C", "C", "Si", "Si", "Si", "Si", "Si", "Si", "Si", "Si", "C", "C", "C", "C", "C", "C", "C", "C", "Si", "Si", "Si", "Si", "Si", "Si", "Si", "Si", "C", "C", "C", "C", "C", "C", "C", "C", "Si", "Si", "Si", "Si", "Si", "Si", "Si", "Si", "C", "C", "C", "C", "C", "C", "C", "C", "Si", "Si", "Si", "Si", "Si", "Si", "Si", "Si", "C", "C", "C", "C", "C", "C", "C", "C", "Si", "Si", "Si", "Si", "Si", "Si", "Si", "Si", "B", "B", "B", "C", "B", "Y", "Y", "Y", "Y", "Y", "B", "B", "B", "B", "B", "B", "B", "B", "B", "B", "Y", "Y", "Y", "Y", "Y", "B", "B", "B", "B", "B", "B", "B", "B", "B", "B", "Y", "Y", "Y", "Y", "Y", "B", "B", "B", "B", "B", "B", "B", "B", "B", "B"], "cartesian_positions_angstrom": [[-4.196, 2.569, -15.456], [-6.349, 5.218, -15.452], [-2.055, -0.105, -15.452], [-6.962, -0.127, -15.442], [-1.436, 5.198, -15.446], [-8.82, 5.196, -14.553], [-1.737, 2.548, -14.542], [-6.668, 2.538, -14.518], [-3.893, 5.228, -14.494], [-4.509, -0.106, -14.471], [-7.734, 3.876, -13.817], [-5.567, 1.244, -13.807], [-4.965, 6.561, -13.792], [-0.67, 1.203, -13.798], [-2.816, 3.888, -13.78], [-5.356, 3.878, -12.358], [-3.125, 1.343, -12.38], [-2.445, 6.555, -12.353], [-6.006, -1.626, -12.237], [-7.96, 1.088, -12.257], [-6.184, -0.006, -10.462], [-6.151, 5.317, -10.443], [-9.213, 5.312, -10.446], [-7.694, 2.651, -10.438], [-1.565, 2.671, -10.428], [-4.571, 2.668, -10.406], [-3.099, 5.37, -10.357], [-3.044, 0.038, -10.356], [-6.124, 1.767, -9.834], [-7.692, 4.408, -9.814], [-7.729, -0.908, -9.807], [-4.573, -0.871, -9.817], [-1.587, 4.454, -9.778], [-4.581, 4.474, -9.739], [-3.087, 7.149, -9.713], [-3.057, 1.823, -9.689], [-6.151, 1.771, -7.901], [-7.688, 4.432, -7.888], [-7.693, -0.894, -7.886], [-4.619, -0.886, -7.896], [-1.538, 4.44, -7.868], [-4.62, 4.441, -7.853], [-3.067, 7.112, -7.833], [-3.073, 1.784, -7.822], [-6.153, -1.782, -7.272], [-7.686, 0.884, -7.268], [-6.158, 3.543, -7.259], [-4.623, 0.885, -7.254], [-1.528, 6.214, -7.245], [-4.62, 6.222, -7.246], [-1.529, 0.894, -7.226], [-3.075, 3.563, -7.229], [-1.535, 0.891, -5.333], [-3.076, 3.557, -5.336], [-6.151, -1.778, -5.358], [-7.688, 0.886, -5.356], [-1.534, 6.214, -5.343], [-4.617, 6.219, -5.346], [-4.618, 0.887, -5.349], [-6.153, 3.548, -5.351], [-7.685, -0.886, -4.731], [-1.533, 4.44, -4.73], [-4.618, -0.888, -4.732], [-6.154, 1.775, -4.733], [-7.688, 4.44, -4.733], [-3.074, 7.103, -4.729], [-3.078, 1.777, -4.729], [-4.618, 4.441, -4.73], [-7.69, -0.888, -2.836], [-1.538, 4.44, -2.836], [-4.614, -0.888, -2.836], [-6.152, 1.776, -2.836], [-7.69, 4.44, -2.836], [-3.076, 7.103, -2.836], [-3.076, 1.776, -2.836], [-4.614, 4.44, -2.836], [-6.152, 0.0, -2.205], [-7.69, 2.664, -2.205], [-3.076, 0.0, -2.205], [-4.614, 2.664, -2.205], [-6.152, 5.327, -2.205], [0.0, 0.0, -2.205], [-1.538, 2.664, -2.205], [-3.076, 5.327, -2.205], [-6.152, 0.0, -0.312], [-7.69, 2.664, -0.312], [-3.076, 0.0, -0.312], [-4.614, 2.664, -0.312], [-6.152, 5.327, -0.312], [0.0, 0.0, -0.312], [-1.538, 2.664, -0.312], [-3.076, 5.327, -0.312], [-7.69, -0.888, 0.312], [-1.538, 4.44, 0.312], [-4.614, -0.888, 0.312], [-6.152, 1.776, 0.312], [-7.69, 4.44, 0.312], [-3.076, 7.103, 0.312], [-3.076, 1.776, 0.312], [-4.614, 4.44, 0.312], [-7.69, -0.888, 2.199], [-1.538, 4.44, 2.199], [-4.614, -0.888, 2.199], [-6.152, 1.776, 2.199], [-7.69, 4.44, 2.199], [-3.076, 7.103, 2.199], [-3.076, 1.776, 2.199], [-4.614, 4.44, 2.199], [-1.538, 0.888, 2.83], [-3.076, 3.552, 2.83], [-6.152, -1.776, 2.83], [-7.69, 0.888, 2.83], [-1.538, 6.215, 2.83], [-4.614, 6.215, 2.83], [-4.614, 0.888, 2.83], [-6.152, 3.552, 2.83], [-1.547, 0.889, 4.738], [-3.088, 3.548, 4.738], [-6.145, -1.767, 4.717], [-7.688, 0.898, 4.725], [-1.54, 6.224, 4.728], [-4.616, 6.21, 4.744], [-4.606, 0.879, 4.726], [-6.138, 3.554, 4.727], [-7.688, -0.884, 5.323], [-1.552, 4.442, 5.33], [-4.611, -0.889, 5.367], [-6.13, 1.776, 5.335], [-7.674, 4.451, 5.318], [-3.085, 7.101, 5.359], [-3.09, 1.774, 5.371], [-4.614, 4.441, 5.388], [-7.661, 4.451, 7.186], [-7.686, -0.892, 7.193], [-1.555, 4.437, 7.206], [-6.118, 1.781, 7.216], [-3.089, 7.103, 7.265], [-4.616, -0.88, 7.282], [-3.1, 1.781, 7.29], [-4.613, 4.453, 7.334], [-7.678, 2.657, 7.732], [-9.202, 5.313, 7.788], [-1.527, 2.654, 7.826], [-6.177, 0.016, 7.851], [-3.052, 5.337, 7.928], [-3.085, 0.01, 7.934], [-6.169, 5.349, 7.935], [-4.628, 2.684, 7.977], [-7.665, 2.621, 9.53], [-9.149, 5.268, 9.637], [-1.497, 2.626, 9.691], [-6.226, 0.039, 9.735], [-3.083, 0.044, 9.881], [-6.196, 5.387, 9.894], [-3.011, 5.361, 9.911], [-4.638, 2.745, 9.992], [-1.387, 4.387, 10.321], [-7.692, 4.257, 10.322], [-7.693, -1.017, 10.335], [-2.98, 7.226, 10.409], [-6.264, 1.8, 10.469], [-4.724, -0.745, 10.5], [-3.019, 1.869, 10.499], [-4.622, 4.629, 10.609], [-7.401, 2.882, 12.131], [-0.746, 0.678, 12.211], [-5.218, 0.021, 12.351], [-4.659, 5.11, 12.424], [-2.34, 2.139, 12.406], [-4.885, 2.628, 12.862], [-2.261, 5.368, 12.836], [-2.904, -0.28, 12.902], [-7.121, 5.445, 12.882], [-7.666, 0.296, 12.959], [-7.476, 2.836, 13.893], [-0.425, 0.2, 13.941], [-4.614, 5.172, 13.976], [-5.266, -0.017, 14.026], [-2.469, 2.591, 14.031], [-8.511, 4.069, 14.846], [-3.581, 3.956, 14.93], [-6.307, 1.33, 14.953], [-4.222, -1.348, 14.973], [-1.412, 1.383, 14.983], [-6.047, 3.997, 15.86], [-6.668, -1.307, 15.857], [-3.277, 6.698, 15.829], [-1.114, 4.04, 15.821], [-3.872, 1.33, 15.873], [-3.572, 3.981, 16.803], [-4.191, -1.341, 16.818], [-8.516, 4.04, 16.77], [-6.343, 1.364, 16.808], [-1.422, 1.356, 16.837], [-4.658, 5.341, 17.775], [-5.269, 0.015, 17.775], [-0.357, 0.029, 17.774], [-7.423, 2.677, 17.75], [-2.498, 2.686, 17.784], [-7.117, 5.34, 18.72], [-7.732, 0.022, 18.734], [-2.808, 0.013, 18.731], [-2.195, 5.349, 18.714], [-4.966, 2.686, 18.728], [-4.656, 5.341, 19.636], [-5.271, 0.013, 19.634], [-0.343, 0.015, 19.63], [-7.432, 2.69, 19.625], [-2.504, 2.693, 19.639], [-4.197, -1.319, 20.581], [-6.342, 1.345, 20.584], [-1.43, 1.361, 20.589], [-8.5, 4.012, 20.577], [-3.579, 4.021, 20.582]]}}], "notes_on_the_results": {"notes": ["the search could add or remove atoms at the chemical potentials given, as if from a reservoir, and the interface energy includes what that gained; had the two crystals been their only source, with pure elements left over, the same cells would give 2.22 J/m², or less if those elements reacted in turn"]}, "run_times": ["structure search with the learned potential PET-MAD, 7 runs (84 to 242 atoms): 968 to 1,262 s each on 16 vCPUs (AMD EPYC).", "r²SCAN relaxation in our DFT code, 3 runs (214 to 232 atoms): 235 to 380 s each on 16 vCPUs (AMD EPYC, Intel Xeon).", "r²SCAN single point in our DFT code (214 atoms): 366 s on 16 vCPUs (AMD EPYC).", "r²SCAN single point in our DFT code, 2 runs (214 to 232 atoms): 246 to 275 s each on 16 vCPUs (AMD EPYC)."]}